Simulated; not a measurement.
{"material": "amorphous Si₈₁N₁₉ at 2.563 g/cm³", "family": "covalent amorphous films", "design": {"base": "Si", "second": "N", "second_percent": 19, "third": null, "third_percent": 0, "fourth": null, "fourth_percent": 0, "packing": 103}, "nominal_atomic_percent": {"N": 19.0, "Si": 81.0}, "method": "One cell of this glass, which learned potentials quenched from the melt and DFT then relaxed. One cell's values scatter about the glass's. Springs hindered gas molecules from forming while it was hot, and where there is Si they also hinder any O from bonding to C or H. The density is an input. So fast a quench leaves far more dangling bonds than a real film has, and the composition may really crystallise or unmix. VASP then calculated the cells in r²SCAN+rVV10 at one k-point, without spin. A cell counts as relaxed if no force is over 0.15 eV/Å. A learned potential proposes how the ions follow a strain or a field, and directions in which it slides are pinned. That can leave one cell's modulus a fifth too high. The moduli are Voigt's averages, an upper bound. Neighbours are counted within 0.4 Å of the sum of their covalent radii but not across four-membered rings, and their means are over the atoms other than hydrogen. The mean bond length averages each kind of bond's median, and leaves out bonds to hydrogen. The formation energy is from the elements' crystals and molecules, whose runs had their own cutoff and k-meshes, with no correction. The electrons' responses are plain r²SCAN's. The spectrum is of independent electrons on a finer mesh, with the empty bands raised by HSE06's shift. The index is at 633 nm, from ε∞ in a finite field, with that spectrum's dispersion. A defect's absorption can pull a cell's index below √ε∞.", "check_against_measurements": {"summary": "Against measurements on deposited films, at their measured densities, this method's mean error, and its root-mean-square error in a change, were: Young's modulus 15% high and 31% (9 cases, and 4 with no value); index 31% high and 76% (10 cases, and 7 with no value); dielectric constant κ 4% low and 23% (13 cases, and 1 with no value). Over amorphous materials of all sorts, they were 1% high and 2% for 50 bond lengths, and 1% high and 13% for 53 coordination numbers. The index did no better than predicting no change. No formation energy or thermal conductivity was compared.", "properties": {"Young's modulus": {"bar": "missed, with an error in a change of 31%, against a bar of 22% and 143% for predicting no change", "least_change_taken_as_resolved": "37%"}, "dielectric constant κ": {"bar": "missed, with an error in a change of 23%, against a bar of 15% and 40% for predicting no change", "least_change_taken_as_resolved": "27%"}, "mean bond length": {"bar": "missed, with an error in a change of 2.7% among films, against a bar of 2% and 22% for predicting no change", "least_change_taken_as_resolved": "4%"}, "mean coordination number": {"bar": "missed, with an error in a change of 13% (15% among films), against a bar of 10% and 69% for predicting no change", "least_change_taken_as_resolved": "17%"}}, "failed": {"refractive index": "an error in a change of 76%, against a bar of 3.5% and 18% for predicting no change"}}, "atoms_in_the_cell": {"N": 20, "Si": 84}, "density_g_per_cm3": 2.563, "youngs_modulus_gpa": 145.277, "mean_coordination": 3.827, "mean_bond_length_angstrom": 2.169, "formation_energy_ev_per_atom": -0.106, "pressure_gpa": 0.4, "bulk_modulus_gpa": 94.172, "shear_modulus_gpa": 58.443, "hse06_gap_between_levels_at_gamma_ev": 0.577, "failures": ["It gave no response to a field. The electrons didn't reach self-consistency."], "structure_from_the_learned_potential": {"cubic_cell_side_angstrom": 11.958, "positions_angstrom": {"N": [[9.781, 2.759, 8.666], [7.765, 10.22, 6.092], [0.246, 4.191, 4.873], [0.418, 3.494, 7.941], [8.697, 2.212, 4.357], [1.283, 6.64, 4.044], [1.071, 6.125, 6.809], [4.696, 3.606, 2.359], [10.947, 1.999, 6.093], [2.938, 4.442, 8.516], [1.901, 2.215, 5.973], [10.017, 4.549, 6.559], [3.592, 6.138, 2.845], [7.277, 11.941, 3.539], [0.499, 5.937, 9.441], [8.421, 0.9, 6.932], [7.757, 9.199, 3.862], [9.743, 11.587, 4.779], [2.987, 4.878, 5.321], [7.955, 1.024, 9.775]], "Si": [[6.207, 4.982, 4.626], [10.485, 10.073, 1.921], [2.749, 0.6, 2.617], [7.896, 4.498, 10.999], [8.008, 8.56, 0.368], [3.001, 9.868, 5.463], [7.039, 8.336, 2.497], [3.23, 3.141, 5.222], [11.222, 11.054, 4.006], [7.115, 1.716, 3.847], [11.264, 2.464, 1.932], [6.353, 3.343, 7.581], [5.882, 1.244, 0.688], [6.767, 11.456, 1.901], [6.322, 2.989, 2.056], [11.81, 5.068, 10.831], [0.802, 7.667, 9.293], [0.623, 8.178, 3.636], [8.398, 6.275, 9.496], [10.612, 7.733, 2.406], [0.424, 11.889, 8.711], [4.692, 5.288, 1.828], [4.642, 5.031, 8.35], [5.19, 9.756, 2.262], [5.56, 10.603, 10.469], [2.999, 2.722, 9.06], [5.571, 2.681, 5.505], [10.532, 4.773, 4.873], [3.06, 8.274, 9.213], [10.282, 10.694, 8.996], [1.372, 5.456, 5.264], [0.392, 7.765, 7.041], [4.529, 8.08, 5.561], [9.183, 0.101, 10.66], [6.904, 8.686, 5.353], [1.809, 4.201, 11.77], [2.409, 10.611, 9.066], [11.215, 9.02, 10.406], [6.959, 8.051, 8.599], [9.493, 1.196, 5.549], [0.491, 0.962, 3.266], [5.161, 2.168, 9.16], [0.688, 9.586, 5.447], [10.129, 7.815, 6.529], [6.397, 0.761, 10.468], [9.999, 3.463, 10.29], [8.761, 9.423, 7.493], [9.519, 3.36, 3.266], [8.598, 10.762, 0.632], [7.046, 11.701, 6.861], [1.269, 5.017, 8.167], [6.789, 5.988, 2.571], [1.893, 6.214, 2.462], [6.304, 8.472, 10.814], [4.769, 7.345, 7.782], [10.776, 3.24, 7.357], [0.206, 10.114, 0.294], [0.41, 2.449, 5.085], [3.798, 11.095, 7.275], [3.934, 5.286, 11.626], [8.221, 4.518, 1.494], [5.762, 10.34, 8.234], [8.278, 1.97, 8.335], [9.642, 7.428, 11.115], [3.398, 10.881, 11.17], [1.533, 8.46, 1.491], [0.485, 0.457, 11.038], [4.109, 5.98, 4.524], [3.596, 0.825, 0.479], [5.086, 0.36, 5.715], [3.207, 2.854, 2.916], [5.59, 4.18, 10.374], [9.141, 5.855, 7.323], [10.506, 5.97, 0.725], [1.403, 2.003, 7.651], [2.203, 2.055, 11.138], [9.703, 6.899, 4.411], [10.594, 1.7, 11.705], [4.116, 11.124, 3.882], [4.19, 7.556, 11.135], [1.249, 3.958, 2.005], [7.69, 6.455, 5.621], [8.239, 10.773, 4.408], [3.576, 9.139, 0.735]]}}, "structure_relaxed_by_dft": {"cubic_cell_side_angstrom": 11.958, "positions_angstrom": {"N": [[9.779, 2.748, 8.658], [7.759, 10.197, 6.084], [0.234, 4.185, 4.876], [0.423, 3.489, 7.933], [8.701, 2.199, 4.35], [1.247, 6.643, 4.049], [1.061, 6.133, 6.812], [4.673, 3.644, 2.382], [10.953, 1.988, 6.087], [2.951, 4.422, 8.514], [1.892, 2.217, 5.97], [10.012, 4.536, 6.547], [3.564, 6.166, 2.856], [7.263, 11.945, 3.551], [0.511, 5.935, 9.44], [8.405, 0.886, 6.932], [7.747, 9.188, 3.847], [9.73, 11.577, 4.79], [2.974, 4.883, 5.326], [7.949, 1.042, 9.794]], "Si": [[6.178, 4.995, 4.54], [10.482, 10.074, 1.928], [2.751, 0.616, 2.627], [7.898, 4.504, 10.972], [8.057, 8.592, 0.364], [3.002, 9.879, 5.455], [7.044, 8.332, 2.458], [3.222, 3.143, 5.219], [11.22, 11.053, 4.038], [7.107, 1.733, 3.838], [11.263, 2.48, 1.92], [6.363, 3.332, 7.551], [5.88, 1.284, 0.702], [6.75, 11.476, 1.896], [6.314, 3.04, 2.067], [11.813, 5.07, 10.832], [0.821, 7.663, 9.292], [0.605, 8.192, 3.641], [8.449, 6.278, 9.493], [10.566, 7.74, 2.402], [0.425, 11.855, 8.701], [4.66, 5.316, 1.829], [4.668, 5.009, 8.359], [5.2, 9.769, 2.264], [5.556, 10.613, 10.497], [3.006, 2.692, 9.046], [5.576, 2.699, 5.477], [10.522, 4.769, 4.857], [3.076, 8.248, 9.212], [10.267, 10.698, 9.029], [1.35, 5.46, 5.267], [0.387, 7.78, 7.037], [4.525, 8.085, 5.583], [9.2, 0.14, 10.69], [6.899, 8.675, 5.336], [1.808, 4.173, 11.747], [2.422, 10.585, 9.08], [11.23, 9.016, 10.419], [6.979, 8.038, 8.619], [9.494, 1.196, 5.551], [0.483, 0.954, 3.248], [5.167, 2.176, 9.166], [0.706, 9.579, 5.464], [10.123, 7.791, 6.574], [6.386, 0.783, 10.492], [10.002, 3.479, 10.279], [8.767, 9.413, 7.511], [9.503, 3.368, 3.263], [8.6, 10.806, 0.652], [7.039, 11.683, 6.861], [1.287, 5.012, 8.166], [6.789, 5.994, 2.491], [1.87, 6.21, 2.477], [6.318, 8.473, 10.822], [4.803, 7.317, 7.795], [10.777, 3.234, 7.348], [0.217, 10.128, 0.3], [0.4, 2.443, 5.065], [3.802, 11.078, 7.285], [3.917, 5.27, 11.632], [8.259, 4.536, 1.459], [5.779, 10.329, 8.266], [8.261, 1.972, 8.336], [9.676, 7.417, 11.13], [3.39, 10.871, 11.186], [1.563, 8.498, 1.535], [0.516, 0.432, 11.03], [4.085, 6.002, 4.54], [3.609, 0.813, 0.487], [5.072, 0.368, 5.74], [3.182, 2.875, 2.928], [5.583, 4.194, 10.377], [9.095, 5.822, 7.304], [10.502, 5.917, 0.745], [1.401, 1.998, 7.648], [2.227, 2.032, 11.12], [9.716, 6.916, 4.432], [10.651, 1.715, 11.689], [4.124, 11.125, 3.886], [4.202, 7.545, 11.138], [1.259, 3.96, 1.983], [7.672, 6.437, 5.582], [8.234, 10.763, 4.392], [3.597, 9.126, 0.739]]}}, "run_times": ["melt and quenches on learned NEPs in LAMMPS, and an anneal on PET-MAD-S 1.6, 6 runs (97 to 104 atoms): 3,603 to 4,272 s each on 4 vCPUs (AMD EPYC, Intel Xeon).", "r²SCAN+rVV10 relaxation in VASP, 6 runs (97 to 104 atoms): 481 to 1,480 s each on 16 vCPUs (AMD EPYC).", "r²SCAN response to a field in VASP, with no result, 2 runs: 84 to 4,880 s each on 16 vCPUs (AMD EPYC, Intel Xeon).", "r²SCAN+rVV10 elastic constants in VASP, 6 runs (97 to 104 atoms): 969 to 1,223 s each on 16 vCPUs (AMD EPYC).", "HSE06 levels in VASP, 4 runs (97 to 104 atoms): 96 to 192 s each on 16 vCPUs (AMD EPYC, Intel Xeon).", "r²SCAN optical spectrum in VASP, 4 runs (97 to 104 atoms): 686 to 1,276 s each on 16 vCPUs (AMD EPYC).", "r²SCAN response to a field in VASP, 2 runs (97 atoms): 1,144 to 1,988 s each on 16 vCPUs (AMD EPYC, Intel Xeon).", "r²SCAN+rVV10 force constants in VASP, 2 runs (97 atoms): 832 to 1,114 s each on 16 vCPUs (AMD EPYC)."]}